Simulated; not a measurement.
{"formula": "Ba4TeSeS2", "space_group": "P2/m", "property": "large polarons", "method": {"name": "r²SCAN+rVV10, by Fröhlich's model and Feynman's solution of it, from the band masses, the Born charges and the vibrations at Γ, with the response to a field in r²SCAN", "program": "dft", "known_error": "In our tests on six simple semiconductors and halides, the electrons' coupling lay within 20% of the value that follows from measurements in five (listed by Devreese, arXiv:cond-mat/0004497) and was half of it in CuCl (whose measured phonon we took from memory), and holes, edges of d or f bands and compounds of Pb, Bi or Po weren't tested."}, "notes": ["Spin–orbit coupling is left out. Where an edge is made of the levels of Te or Se, other than s levels, it can change that carrier's mass severalfold, and the other values change with the mass.", "Masses are in electron masses, at the polar phonons' energy from each band edge, and α is the Fröhlich coupling. The model leaves out short-range forces, which can trap a carrier whatever its α.", "Here k is in the reciprocal vectors of the cell that is given.", "The remaining notes are on the crystal's structure and ground state.", "The gap in r²SCAN+rVV10 is typically 20 to 30% too narrow, by our tests.", "With spin–orbit coupling a gap in r²SCAN+rVV10 is usually too narrow, so it needn't be nearer the real one than the gap without."], "values": {"electron_frohlich_coupling": null, "electron_polaron_binding_meV": null, "electron_polaron_mass_m_e": null, "hole_frohlich_coupling": 2.54, "hole_polaron_binding_meV": 65, "hole_polaron_mass_m_e": 1.1, "mean_longitudinal_polar_phonon_meV": 25}, "structure": {"cell": {"a": 8.081, "b": 4.663, "c": 8.099, "beta": 109.42}, "sites": [["Ba", "2m", 0.2521, 0, 0.7372], ["Ba", "2n", 0.2626, 0.5, 0.2683], ["Te", "1a", 0, 0, 0], ["Se", "1e", 0.5, 0.5, 0], ["S", "1f", 0, 0.5, 0.5], ["S", "1g", 0.5, 0, 0.5]], "relaxed_in": "r²SCAN+rVV10", "starting_structure": "a calculated one from the Alexandria database"}, "ground_state": {"method": "r²SCAN+rVV10", "program": "dft", "energy_above_hull_meV_per_atom": 29, "magnetic_order": "none"}, "notes_on_the_results": {"notes": ["ε∞ is 4.82 and ε₀ is 12.7, and 1/ε∞ − 1/ε₀, as a mean over directions, is 0.129. The longitudinal polar modes that screen most lie between 16 and 28 meV.", "Electrons, at the zone-boundary point k = (0.5, 0.5, −0.5): the conductivity mass is 0.43, and α uses ⟨√m⟩² = 0.45, over 2 bands. Summed over the polar modes, α is 2.05, and with a mean phonon of 25 meV the length √(ħ/2mω) is 18.4 Å. The polaron is bound by 52.3 meV, and its mass is 0.65. The bands' mixing, which is left out, would make the polaron heavier. None of these numbers for the electrons counts as a value, since in r²SCAN+rVV10 another valley at Γ, or a flat stretch of the band, lies within 0.05 eV of their edge, and the model leaves that out.", "Holes, at Γ: the conductivity mass is 0.59, and α uses ⟨√m⟩² = 0.70. Summed over the polar modes, α is 2.54, and with a mean phonon of 25 meV the length √(ħ/2mω) is 14.8 Å. The polaron is bound by 65.4 meV, and its mass is 1.1. With the band's anisotropy, the coupling is taken to add to the polaron's mass as α = 3.17 would in a round band. By direction and band, the masses run from about 0.27 to 2.2 or more, so one mass stands for them only roughly."]}, "run_times": {"this_property": ["r²SCAN+rVV10 finite-difference Γ-point phonons with their ground state (8 atoms, 54 k-points): 90 s on 16 vCPUs (Intel Xeon).", "r²SCAN DFPT permittivity and Born charges with their ground state (8 atoms, 54 k-points, further k-points of its own for the field's response): 29 s on 16 vCPUs (AMD EPYC).", "r²SCAN+rVV10 single point with band energies, 2 runs (8 atoms, 32 k-points, bands at 105 k-points): 7 to 8 s each on 16 vCPUs (AMD EPYC).", "r²SCAN+rVV10 single point with band energies, 2 runs (8 atoms, 32 k-points, bands at 5 k-points): 6 to 9 s each on 4 vCPUs.", "Together these used 37 vCPU-minutes."]}}